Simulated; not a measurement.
{"formula": "La3Ni2Rh2As4", "space_group": "P-3m1", "property": "electric field gradients and quadrupole couplings", "method": {"name": "r²SCAN", "program": "our DFT code", "known_error": "In our tests on 74 crystals, 83 quadrupole couplings of various elements lay typically 10% from the measured ones, and within 25% four times in five, though small ones can be far off."}, "notes": ["The gradients are for atoms at rest. Vzz is the tensor's principal value of largest size. A coupling is the size of eQVzz/h, for the isotope's tabulated quadrupole moment Q (Stone, IAEA, INDC(NDS)-0833, 2021). A site's number counts its element's sites in the structure's order.", "The gradient at Ni is less sure than the known error says. In our repeats of gradients over 0.3 × 10²¹ V/m² that passed our other checks, our DFT code's and VASP's sizes differed by over a quarter at 17 of 48 sites of Ni and 12 of 44 of Ir, against 4% of all others."], "caution": "Some of these results are doubtful; see the notes after them.", "structure": {"cell": {"a": 4.126, "c": 15.255}, "sites": [["La", "1a", 0, 0, 0], ["La", "2c", 0, 0, 0.2729], ["Ni", "2d", "1/3", "2/3", 0.1415], ["Rh", "2d", "1/3", "2/3", 0.5605], ["As", "2d", "1/3", "2/3", 0.4007], ["As", "2d", "1/3", "2/3", 0.8651]], "relaxed_in": "r²SCAN", "starting_structure": "a calculated one from the Alexandria database"}, "values": {"sites": {"La1": {"Vzz_1e21_V_per_m2": -3.16, "asymmetry": 0.0, "isotope": "139La", "quadrupole_coupling_size_MHz": 15.7, "highest_NQR_line_MHz": 3.37}, "La2": {"Vzz_1e21_V_per_m2": -1.05, "asymmetry": 0.0, "isotope": "139La", "quadrupole_coupling_size_MHz": 5.23, "highest_NQR_line_MHz": 1.12}, "Ni": {"Vzz_1e21_V_per_m2": 5.37, "asymmetry": 0.0, "isotope": "61Ni", "quadrupole_coupling_size_MHz": 21.0, "highest_NQR_line_MHz": 10.5}, "Rh": {"Vzz_1e21_V_per_m2": null}, "As1": {"Vzz_1e21_V_per_m2": -5.63, "asymmetry": 0.0, "Vzz_axis": "along c (towards a neighbouring Rh)", "isotope": "75As", "quadrupole_coupling_size_MHz": 42.3, "highest_NQR_line_MHz": 21.2}, "As2": {"Vzz_1e21_V_per_m2": -4.57, "asymmetry": 0.0, "Vzz_axis": "along c", "isotope": "75As", "quadrupole_coupling_size_MHz": 34.4, "highest_NQR_line_MHz": 17.2}}}, "ground_state": {"method": "r²SCAN", "program": "our DFT code", "energy_above_hull_meV_per_atom": 59, "magnetic_order": "none"}, "notes_on_the_results": {"notes": ["In 10²¹ V/m², Vzz comes out as −0.07 (asymmetry 0.00) at Rh. That isn't given as a value, since it changes much with the k-points.", "By Löwdin's projections, As1's p orbital along the axis of Vzz holds 1.25 electrons, and the two across it 1.17 each on average; As2's p orbital along the axis of Vzz holds 1.37 electrons, and the two across it 1.30 each on average. These counts move charge from anions to cations, so they compare only between sites with like neighbours, and to about 0.03 electron. In our tests an imbalance of under 0.2 electron followed the gradient poorly.", "At La1, La2 and Ni, a coarser mesh of k-points may change the gradient by up to a quarter, or by 0.04 × 10²¹ V/m² where it is small."]}, "run_times": {"this_property": ["Our DFT code, r²SCAN single point with electric field gradients (11 atoms, 972 k-points): 17 s on 16 vCPUs (AMD EPYC).", "Our DFT code, r²SCAN single point with electric field gradients (11 atoms, 576 k-points): 37 s on 4 vCPUs (AMD EPYC).", "Our DFT code, r²SCAN single point (11 atoms, 576 k-points): 65 s on 4 vCPUs (AMD EPYC).", "Together these used 11 vCPU-minutes."]}}